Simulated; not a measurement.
{"formula": "C22H36N4O8", "space_group": "P-1", "property": "spin–orbit splittings at the band edges", "method": {"name": "r²SCAN with spin–orbit coupling", "program": "dft", "known_error": "In our tests on 11 semiconductors with no atom heavier than tellurium, r²SCAN's split-off energies were typically 5% under the measured ones (in Carrier and Wei, arXiv:cond-mat/0403409), while its gaps are usually too narrow, and its spin splittings have had only one test against measurement (Sakano et al., arXiv:1205.3005)."}, "notes": ["The bands, and so the gap, were made self-consistent with spin–orbit coupling, with no atom moved.", "The crystal has an inversion, which with time reversal keeps every level twofold, so no band's spins are split.", "Coordinates of k are in the reciprocal axes of the conventional cell.", "The remaining notes are on the crystal's structure and ground state.", "In a crystal of molecules, the gap in r²SCAN+rVV10 was typically 35 to 45% narrower than by G₀W₀ in our tests."], "structure": {"cell": {"a": 7.644, "b": 9.038, "c": 9.102, "alpha": 72.05, "beta": 76.2, "gamma": 79.05}, "sites": [["C", "2i", 0.0076, 0.2565, 0.4732], ["C", "2i", 0.0525, 0.5985, 0.6205], ["C", "2i", 0.0987, 0.2579, 0.2183], ["C", "2i", 0.1034, 0.1661, 0.371], ["C", "2i", 0.1761, 0.2208, 0.0679], ["C", "2i", 0.2929, 0.9669, 0.7392], ["C", "2i", 0.3147, 0.6986, 0.1849], ["C", "2i", 0.3215, 0.651, 0.9435], ["C", "2i", 0.3576, 0.1257, 0.681], ["C", "2i", 0.4196, 0.6983, 0.7746], ["C", "2i", 0.4382, 0.7149, 0.2841], ["H", "2i", 0.0157, 0.7791, 0.3999], ["H", "2i", 0.0301, 0.5059, 0.8648], ["H", "2i", 0.1279, 0.4952, 0.5893], ["H", "2i", 0.1689, 0.0472, 0.403], ["H", "2i", 0.1829, 0.7118, 0.9585], ["H", "2i", 0.1928, 0.9612, 0.673], ["H", "2i", 0.2088, 0.8, 0.1673], ["H", "2i", 0.2276, 0.9461, 0.8637], ["H", "2i", 0.2472, 0.593, 0.2472], ["H", "2i", 0.2438, 0.2176, 0.6904], ["H", "2i", 0.312, 0.5249, 0.9777], ["H", "2i", 0.3413, 0.6707, 0.7014], ["H", "2i", 0.3622, 0.7117, 0.4028], ["H", "2i", 0.4011, 0.1275, 0.8959], ["H", "2i", 0.4309, 0.146, 0.5591], ["H", "2i", 0.4193, 0.9595, 0.2033], ["H", "2i", 0.4494, 0.3803, 0.7102], ["H", "2i", 0.4446, 0.3675, 0.238], ["O", "2i", 0.1474, 0.3204, 0.9418], ["O", "2i", 0.2696, 0.0873, 0.0735], ["O", "2i", 0.4215, 0.6868, 0.0386], ["O", "2i", 0.4497, 0.858, 0.7178], ["N", "2i", 0.003, 0.4006, 0.2267], ["N", "2i", 0.4802, 0.1364, 0.7809]], "relaxed_in": "r²SCAN+rVV10", "starting_structure": "a measured one from the Crystallography Open Database"}, "values": {"r²SCAN_gap_without_the_coupling_eV": 4.09, "r²SCAN_gap_with_the_coupling_eV": 4.09, "valence_top_at": "zone-boundary point k = (0.5, 0, 0.5)", "conduction_bottom_at": "zone-boundary point k = (0.5, 0, 0.5)", "valence_spin_splitting_meV": 0, "valence_spin_splitting_coefficient_α_eV_Å": 0, "conduction_spin_splitting_meV": 0, "conduction_spin_splitting_coefficient_α_eV_Å": 0}, "ground_state": {"method": "r²SCAN+rVV10", "program": "dft", "energy_above_hull_meV_per_atom": 179, "magnetic_order": "none"}, "notes_on_the_results": {"notes": ["Without the coupling, neither edge is a threefold level that lies clear of the other bands, so no split-off energy is given.", "The remaining notes are on the crystal's structure and ground state.", "Its volume ends 6% smaller than in the measured structure from which it began. The calculation leaves out thermal and zero-point expansion."]}, "run_times": {"this_property": ["r²SCAN single point, 2 runs (70 atoms): 13 s (3×3×3 k-mesh) and 23 s (64 k-points) on 16 vCPUs (Intel Xeon).", "r²SCAN single point with band energies, 2 runs (70 atoms, 3×3×3 k-mesh): 17 s (bands at 24 k-points) and 27 s (bands at 93 k-points) on 16 vCPUs (AMD EPYC).", "r²SCAN+SOC single point with band energies (70 atoms, 3×3×3 k-mesh, with a search for the band edges over many further k-points): 29 s on 16 vCPUs (Intel Xeon).", "Together these used 29 vCPU-minutes."]}}